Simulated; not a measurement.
{"formula": "ZrTiMoPd", "space_group": "F-43m", "property": "plasma frequency and Fermi velocity", "method": {"name": "r²SCAN", "program": "The DFT code and BoltzTraP2 26.3.1", "known_error": "In our tests on 28 metals, its plasma frequencies missed the measured ones by 13% in the median and were mostly too high, most of all in the magnets Fe and FeSn, at 1.7 and 2.6 times the measured."}, "notes": ["BoltzTraP2 interpolated the bands from 256 irreducible k-points. The sums over the Fermi surface are at 300 K, without spin–orbit coupling. The plasma frequency is Drude's, unscreened. All electrons are taken to have one mean free path λ, which isn't calculated. Correlations that make electrons heavier are left out."], "values": {"plasma_frequency_eV": 3.38, "rms_fermi_velocity_1e5_m_per_s": 4.21, "resistivity_times_mean_free_path_1e-16_ohm_m2": 18.9}, "structure": {"cell": {"a": 6.463}, "sites": [["Zr", "4a", 0, 0, 0], ["Ti", "4b", 0.5, 0.5, 0.5], ["Mo", "4c", 0.25, 0.25, 0.25], ["Pd", "4d", 0.75, 0.75, 0.75]], "relaxed_in": "r²SCAN", "starting_structure": "a calculated one from the Alexandria database"}, "ground_state": {"method": "r²SCAN", "program": "dft", "energy_above_hull_meV_per_atom": 81, "magnetic_order": "none"}, "notes_on_the_results": {"notes": ["On their own k-mesh, these sums have 0.42 states per eV and atom at the Fermi level."]}, "run_times": {"this_property": ["r²SCAN single point with band energies, 5 runs (4 atoms, 9×9×9 k-mesh): from 8 s (bands at 47 k-points) to 23 s (bands at 320 k-points) on 4 vCPUs (Intel Xeon), summing to 81 s.", "BoltzTraP2, band interpolation and Boltzmann transport, 3 runs (4 atoms, 4 bands): from 6 s (47 irreducible k-points) to 7 s (256 irreducible k-points) on 4 vCPUs (AMD EPYC), summing to 19 s.", "Together these used 6.7 vCPU-minutes."]}}